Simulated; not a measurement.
{"formula": "FeNi6Sb", "space_group": "P4/mmm", "property": "electric field gradients and quadrupole couplings", "method": {"name": "r²SCAN", "program": "our DFT code", "known_error": "In our tests on 74 crystals, none a known magnet or with a U, 83 quadrupole couplings lay typically 10% from the measured ones, but small ones can be far off, and in four salts with nearly degenerate d orbitals Fe's Mössbauer splittings were mostly 1.6 to 3 times too large."}, "notes": ["The gradients are for atoms at rest. Vzz is the tensor's principal value of largest size. A coupling is the size of eQVzz/h, for the isotope's tabulated quadrupole moment Q (Stone, IAEA, INDC(NDS)-0833, 2021). A site's number counts its element's sites in the structure's order.", "Spin–orbit coupling is left out, which can move the gradients at and beside Sb. In our tests it moved some heavy elements' by next to nothing, and Bi's in Bi₂Se₃ by over half.", "The gradients are those of the magnetic state, whose order, uneven filling of the orbitals or slight distortion can give a site a gradient or an asymmetry that the structure's symmetry forbids. Where it makes a site's atoms differ, the largest is given. An NQR line leaves out the hyperfine field of that order, which would split it.", "The remaining notes are on the crystal's structure and ground state.", "r²SCAN puts the magnetic metals Cr, Fe and Co too low in energy beside many of their compounds, so one that has been made can seem unstable, most of all where that element is among its competing phases.", "r²SCAN can give a metal moments that are too large, or that the real one lacks, and can choose the wrong order."], "caution": "Some of these results are doubtful; see the notes after them.", "structure": {"cell": {"a": 3.622, "c": 7.168}, "sites": [["Fe", "1a", 0, 0, 0], ["Ni", "1c", 0.5, 0.5, 0], ["Ni", "1d", 0.5, 0.5, 0.5], ["Ni", "4i", 0, 0.5, 0.2342], ["Sb", "1b", 0, 0, 0.5]], "relaxed_in": "r²SCAN", "starting_structure": "a calculated one from the Alexandria database"}, "values": {"sites": {"Fe": {"Vzz_1e21_V_per_m2": 0.39, "asymmetry": 0.0}, "Ni1": {"Vzz_1e21_V_per_m2": -0.44, "asymmetry": 0.0, "isotope": "61Ni", "quadrupole_coupling_size_MHz": 1.73, "highest_NQR_line_MHz": 0.865}, "Ni2": {"Vzz_1e21_V_per_m2": -4.61, "asymmetry": 0.0, "isotope": "61Ni", "quadrupole_coupling_size_MHz": 18.1, "highest_NQR_line_MHz": 9.04}, "Ni3": {"Vzz_1e21_V_per_m2": -2.24, "asymmetry": 0.96, "isotope": "61Ni", "quadrupole_coupling_size_MHz": 8.77, "highest_NQR_line_MHz": 5.01}, "Sb": {"Vzz_1e21_V_per_m2": 5.74, "asymmetry": 0.0, "Vzz_axis": "along c", "isotope": "121Sb", "quadrupole_coupling_size_MHz": 75.3, "highest_NQR_line_MHz": 22.6}}}, "ground_state": {"method": "r²SCAN", "program": "our DFT code", "energy_above_hull_meV_per_atom": 36, "magnetic_order": "antiferromagnetic", "kind_of_order_is_decided_in_this_method": false}, "notes_on_the_results": {"notes": ["By Löwdin's projections, Sb's p orbital along the axis of Vzz holds 1.22 electrons, and the two across it 1.23 each on average. These counts move charge from anions to cations, so they compare only between sites with like neighbours, and to about 0.03 electron. In our tests an imbalance of under 0.2 electron followed the gradient poorly.", "The gradient at Ni1, Ni2 and Ni3 is less sure than the known error says. In our repeats of gradients over 0.3 × 10²¹ V/m² that passed our other checks, our DFT code's and VASP's sizes differed by over a quarter at 17 of 48 sites of Ni and 12 of 44 of Ir, against 4% of all others.", "At Fe, Ni1, Ni2 and Ni3, a coarser mesh of k-points may change the gradient by up to a quarter, or by 0.04 × 10²¹ V/m² where it is small.", "Where the asymmetry is near 1, Vzz's sign and axis say little.", "The remaining notes are on the crystal's structure and ground state.", "The magnetic order is undecided, since the lowest states are too close to rank with confidence."]}, "run_times": {"this_property": ["Our DFT code, r²SCAN single point with electric field gradients, 2 runs (16 atoms, spin-polarised): 30 s (484 k-points) and 53 s (972 k-points) on 16 vCPUs (AMD EPYC).", "Our DFT code, r²SCAN single point (16 atoms, 484 k-points, spin-polarised): 32 s on 16 vCPUs (AMD EPYC).", "Together these used 31 vCPU-minutes."]}}